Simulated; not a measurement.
{"subject": "Segregation of Ru in place of Al to the coincidence interface of RuAl(110) with Ti-terminated TiN(111)", "series": ["Guests in place of Al at the coincidence interface of RuAl(110) with Ti-terminated TiN(111), in which the guest changes", "Ru in place of Al at the interfaces of RuAl (CsCl type), in which the other material or the faces that meet changes"], "method": "Plane-wave PAW r²SCAN, at a cutoff of 510 eV, with no spin–orbit coupling, zero-point energy or entropy. The periodic cell has 303 sites and one guest for every 1.64 nm² of the interface, 8.9 Å from its images. Its size is fixed, and its second interface, whose atoms are held, is 12.9 Å away across the RuAl. The learned potential PET-MAD proposed forms at the interface from 98 starts. r²SCAN relaxed 8 of those forms, mostly the likeliest to be lowest. The perfect crystal, in a cell of 128 sites, was searched likewise. A guest beside a vacancy wasn't tried, and a large one may lie lower there. Nor was it tried on the sites of the TiN or inside that, where it may lie lower. Relaxations ran to 0.015 eV/Å, looser than the program's default, on 3 k-points with a Gaussian smearing of 0.25 eV. Each energy is a single point on 17 k-points, at a smearing of 0.15 eV, with a search for lower electronic states, extrapolated to no smearing. In those the program solves a few k-points and interpolates to the rest, which isn't its default, and the search's trials take a coarser mesh. The other cells' meshes are about as dense. The other methods are such single points on r²SCAN's lowest structures, scaled to their own volume of RuAl: PBEsol (480 eV, lengths × 0.9975) and RPBE (480 eV, lengths × 1.0131). Neighbours are an element's atoms up to 1.25 times as far as its nearest. A segregation energy is a form's energy less that of the guest's lowest form in the perfect crystal, so a negative one means that the interface binds it. Whether the guest would dissolve or precipitate isn't tested.", "known_errors": "In our tests on 6 cases at interfaces, twice the area moved the lowest segregation energy by 0.04 eV on average (8% of the mean size, and at most 0.11 eV), and the change in the work of separation by 0.07 eV on average (8% of the mean size, and at most 0.18 eV). Harder searches on other potentials found a form over 0.05 eV lower, in the bulk or at the interface, in none of 20 random cases, and on the faces in 4 of 20. None of those tests had a compound wire or SiO2. ", "lab_check": "Too few measurements could be compared to pass or fail our segregation energies at interfaces. Against the only one, a loosely measured enthalpy at Al's interface with Al₂O₃, r²SCAN bound the guest too weakly, by 57% of the measured size.", "clean_interface": {"method": "r²SCAN", "surface_cells_of_wire_and_partner": [13, 21], "angle_between_their_shortest_lattice_vectors_deg": 11.3, "wire_strain_percent": 0, "partner_principal_strains_percent": [1.7, -1.2], "wire_thickness_A": 12.9, "partner_thickness_A": 9.5, "wire_atoms_in_a_full_layer": 26, "wire_atoms_added_at_the_interface": 0, "wires_outer_layers": [{"atoms": 26, "spacing_from_the_partners_first_layer_A": 2.29}], "pairs_across_the_interface": {"Al-N": {"shortest_A": 3.57}, "Al-Ti": {"shortest_A": 2.63, "within_3.37_A": {"pairs_per_nm2": 20.8, "mean_A": 2.97}}, "Ru-N": {"shortest_A": 3.34}, "Ru-Ti": {"shortest_A": 2.37, "within_3.67_A": {"pairs_per_nm2": 28.1, "mean_A": 2.94}}}, "work_of_separation_J_m2": 4.7, "work_of_parting_one_layer_within_the_wire_J_m2": 4.18, "found_by": "learned potentials' searches over translations and the number of the wire's formula units, with the lowest forms relaxed in r²SCAN. The orientation and termination were chosen, and the interface was kept sharp."}, "in_the_perfect_crystal": [{"form": "in place of Al", "r²SCAN": {"site_without_the_guest": {"neighbours": "8 Ru at a mean 2.58 Å and 6 Al at a mean 2.98 Å", "Voronoi_volume_A3": 13.3}, "guest_to_neighbours_A": {"Ru": [2.59, 2.59, 2.59, 2.59, 2.59, 2.59, 2.6, 2.6], "Al": [2.99, 2.99, 2.99, 2.99, 2.99, 2.99]}, "guest_Voronoi_volume_A3": 13.4, "largest_move_of_the_host_A": 0.03, "guest_Bader_charge_e": 0.07, "guest_Hirshfeld_moment_muB": 1.43}, "PBEsol": {"guest_Hirshfeld_moment_muB": 1.18}, "RPBE": {"guest_Hirshfeld_moment_muB": 1.31}}], "at_the_interface": [{"form": "in place of Al, 1.4 Å from the plane", "such_places_per_nm2": 0.61, "r²SCAN": {"site_without_the_guest": {"neighbours": "6 Ru at a mean 2.55 Å, 2 Ti at a mean 3.00 Å and 4 Al at a mean 2.90 Å", "Voronoi_volume_A3": 14.2}, "guest_to_neighbours_A": {"Ti": [2.42, 3.02], "Ru": [2.55, 2.57, 2.59, 2.63, 2.64, 2.65], "Al": [2.88, 2.95, 2.99, 3.16]}, "guest_Voronoi_volume_A3": 14.3, "largest_move_of_the_host_A": 0.1, "guest_Bader_charge_e": -0.47, "guest_Hirshfeld_moment_muB": 0.49, "segregation_energy_eV": -0.48}, "PBEsol": {"guest_Hirshfeld_moment_muB": 0.0}, "RPBE": {"guest_Hirshfeld_moment_muB": 0.0}}, {"form": "in place of Al, 1.2 Å from the plane", "such_places_per_nm2": 0.61, "r²SCAN": {"site_without_the_guest": {"neighbours": "6 Ru at a mean 2.57 Å, 3 Ti at a mean 3.00 Å and 4 Al at a mean 2.96 Å", "Voronoi_volume_A3": 14.4}, "guest_to_neighbours_A": {"Ru": [2.53, 2.58, 2.63, 2.64, 2.65, 2.67], "Ti": [2.54, 2.76], "Al": [2.9, 3.0, 3.09, 3.12], "N": [3.44, 4.1, 4.24]}, "guest_Voronoi_volume_A3": 14.4, "largest_move_of_the_host_A": 0.11, "guest_Bader_charge_e": -0.51, "guest_Hirshfeld_moment_muB": 0.0, "segregation_energy_eV": -0.46}}, {"form": "in place of Al, 1.2 Å from the plane (the roomiest site)", "such_places_per_nm2": 0.61, "r²SCAN": {"site_without_the_guest": {"neighbours": "6 Ru at a mean 2.58 Å, 3 Ti at a mean 2.98 Å and 4 Al at a mean 2.98 Å", "Voronoi_volume_A3": 14.5}, "guest_to_neighbours_A": {"Ti": [2.54, 2.77], "Ru": [2.54, 2.59, 2.63, 2.64, 2.65, 2.65], "Al": [2.98, 2.98, 3.08, 3.13]}, "guest_Voronoi_volume_A3": 14.4, "largest_move_of_the_host_A": 0.11, "guest_Bader_charge_e": -0.51, "guest_Hirshfeld_moment_muB": 0.46, "segregation_energy_eV": -0.4}}, {"form": "in place of Al, 1.4 Å from the plane", "such_places_per_nm2": 0.61, "r²SCAN": {"site_without_the_guest": {"neighbours": "6 Ru at a mean 2.54 Å, 2 Ti at a mean 3.00 Å and 4 Al at a mean 2.92 Å", "Voronoi_volume_A3": 14.1}, "guest_to_neighbours_A": {"Ti": [2.42], "Ru": [2.55, 2.56, 2.58, 2.6, 2.63, 2.67], "Al": [2.9, 2.92, 3.05, 3.15]}, "guest_Voronoi_volume_A3": 14.3, "largest_move_of_the_host_A": 0.13, "guest_Bader_charge_e": -0.46, "guest_Hirshfeld_moment_muB": 0.59, "segregation_energy_eV": -0.38}}, {"form": "in place of Al, 1.2 Å from the plane", "such_places_per_nm2": 0.61, "r²SCAN": {"site_without_the_guest": {"neighbours": "6 Ru at a mean 2.59 Å, 3 Ti at a mean 2.97 Å and 4 Al at a mean 2.96 Å", "Voronoi_volume_A3": 14.3}, "guest_to_neighbours_A": {"Ti": [2.56, 2.88, 3.07], "Ru": [2.57, 2.6, 2.61, 2.66, 2.66, 2.68], "Al": [2.9, 2.99, 3.03, 3.13]}, "guest_Voronoi_volume_A3": 14.4, "largest_move_of_the_host_A": 0.07, "guest_Bader_charge_e": -0.55, "guest_Hirshfeld_moment_muB": 1.14, "segregation_energy_eV": -0.21}}, {"form": "in place of Al, 1.3 Å from the plane", "such_places_per_nm2": 0.61, "r²SCAN": {"site_without_the_guest": {"neighbours": "6 Ru at a mean 2.59 Å, 3 Ti at a mean 3.00 Å and 4 Al at a mean 2.91 Å", "Voronoi_volume_A3": 14.2}, "guest_to_neighbours_A": {"Ru": [2.52, 2.57, 2.61, 2.64, 2.71, 2.74], "Ti": [2.61, 2.78, 3.16], "Al": [2.77, 2.93, 2.98, 3.16]}, "guest_Voronoi_volume_A3": 14.3, "largest_move_of_the_host_A": 0.07, "guest_Bader_charge_e": -0.63, "guest_Hirshfeld_moment_muB": 0.95, "segregation_energy_eV": -0.14}}, {"form": "in place of Al, 3.4 Å from the plane (the tightest site)", "such_places_per_nm2": 0.61, "r²SCAN": {"site_without_the_guest": {"neighbours": "8 Ru at a mean 2.60 Å and 6 Al at a mean 2.95 Å", "Voronoi_volume_A3": 13.3}, "guest_to_neighbours_A": {"Ru": [2.53, 2.56, 2.58, 2.6, 2.61, 2.63, 2.64, 2.75], "Al": [2.83, 2.94, 2.96, 2.99, 3.0, 3.02]}, "guest_Voronoi_volume_A3": 13.5, "largest_move_of_the_host_A": 0.06, "guest_Bader_charge_e": 0.02, "guest_Hirshfeld_moment_muB": 1.41, "segregation_energy_eV": 0.17}}], "lowest_form": {"segregation_energy_eV": {"r²SCAN": -0.48, "PBEsol": -0.73, "RPBE": -0.61}, "agreement": "The methods agree on the sign. In r²SCAN, PBEsol and RPBE the interface binds the guest. They span 0.25 eV, or 34% of the largest."}, "cohesion": {"method": "The cell is parted between its two materials by 13 Å of vacuum, with a dipole correction, and relaxed. The change in the work of separation is the guest's energy on the faces less that in its lowest form at the interface (Rice and Wang's measure), so a positive one strengthens it and a negative one embrittles it. This is ideal brittle parting, with no plasticity, and it matters only as far as the guest gathers there. r²SCAN relaxed 3 of the potential's forms on the faces. The two materials stay joined at the cell's second interface.", "lab_check": "This sort missed its lab check, of the sign of a guest's effect on adhesion. With the guest in the lowest form that counted on either face, r²SCAN (in some cases r²SCAN+rVV10) had the right sign in 12 of 13 cases where it lowers a measured adhesion, and in 6 of 11 where it raises one (3 of 11 before we found values on oxides' faces unsound, and stopped counting them). With the guest kept on the wire's face those were 9 of 13 and 9 of 11. Most of the measurements are loose, and a bare face can be far more reactive than a real one.", "doubts": ["Some of these results are doubtful; see the notes after them."], "with_the_guest_on_the_face_of_the_wire": {"form": "in place of Al, 2.0 Å beneath the outermost plane of the face of RuAl", "r²SCAN": {"site_without_the_guest": {"neighbours": "8 Ru at a mean 2.58 Å and 6 Al at a mean 2.98 Å", "Voronoi_volume_A3": 13.2}, "guest_to_neighbours_A": {"Ru": [2.57, 2.58, 2.59, 2.59, 2.59, 2.59, 2.62, 2.64], "Al": [2.91, 2.93, 2.99, 3.0, 3.02, 3.05]}, "guest_Voronoi_volume_A3": 13.4, "largest_move_of_the_host_A": 0.06, "guest_Bader_charge_e": 0.09, "guest_Hirshfeld_moment_muB": 1.39, "change_in_work_function_eV": -0.01, "segregation_energy_eV": -0.15}, "PBEsol": {"guest_Hirshfeld_moment_muB": 1.18}, "RPBE": {"guest_Hirshfeld_moment_muB": 1.29}, "change_in_work_of_separation_eV_per_guest": {"r²SCAN": 0.32, "PBEsol": 0.59, "RPBE": 0.48}, "at_this_coverage": {"r²SCAN": {"J_m2": 0.03, "percent_of_the_clean_work": 0.7}}, "agreement": "The methods agree on the sign. In r²SCAN, PBEsol and RPBE it raises the work of separation of the interface. They span 0.27 eV, or 46% of the largest."}, "with_the_guest_on_the_face_of_the_other_material": {"form": "1.8 Å beyond the outermost plane of the face of TiN, with one Al site left empty on the other face", "r²SCAN": {"site_without_the_guest": {"neighbours": "6 Ru at a mean 2.57 Å and 4 Al at a mean 2.96 Å"}, "guest_to_neighbours_A": {"Ti": [2.38, 2.38, 2.41]}, "largest_move_of_the_host_A": 0.22, "guest_Bader_charge_e": -1.21, "guest_Hirshfeld_moment_muB": 0.12, "change_in_work_function_eV": -0.13, "segregation_energy_eV": 1.36}, "PBEsol": {"guest_Hirshfeld_moment_muB": 0.05}, "RPBE": {"guest_Hirshfeld_moment_muB": 0.08}, "change_in_work_of_separation_eV_per_guest": {"r²SCAN": 1.84, "PBEsol": 2.3, "RPBE": 1.68}, "at_this_coverage": {"r²SCAN": {"J_m2": 0.18, "percent_of_the_clean_work": 3.8}}, "agreement": "The methods agree on the sign. In r²SCAN, PBEsol and RPBE it raises the work of this parting, which isn't the easiest. They span 0.62 eV, or 27% of the largest."}, "notes_on_the_results": {"doubts": ["In r²SCAN, PBEsol and RPBE, on the faces, the cell without the guest is magnetic, and the guest can change its moments.", "The clean RuAl parts more easily within itself, so this isn't where the joint would break, and its own atoms may also gain by staying on the other face."]}}, "structure": {"about": "The lowest form at the interface, relaxed in r²SCAN, in Å, from the guest outwards. The interface is normal to z.", "cell": [[-2.983, 8.436, 0.0], [-17.896, -4.218, 0.0], [0.049, 0.296, 22.402]], "atoms": "Ru 0.00 0.00 0.00; Ti -0.12 0.92 2.24; Ru -1.41 -2.12 0.09; Ru 1.31 2.21 0.03; Ru 1.61 -2.03 -0.03; Ru -1.53 0.12 -2.14; Ru 1.35 0.16 -2.27; Ru -1.55 2.16 0.10; Al 2.85 0.18 -0.37; Al -0.05 -2.00 -2.17; Al -2.99 0.04 -0.10; Ti 0.77 -1.94 2.19; Al -0.11 2.28 -2.19; Ti -2.14 -1.36 2.28; N -0.47 -0.78 3.41; Ti 2.90 0.25 2.25; N 1.58 1.39 3.39; Ti -3.11 1.55 2.27; Al 2.92 -1.93 -2.25; Al 0.04 -4.18 -0.13; Al -3.04 -1.98 -2.10; N -1.43 2.02 3.45; Ti 1.96 3.05 2.22; Al 2.83 2.32 -2.24; Al -3.04 2.23 -2.11; Al 0.00 4.33 -0.18; Al -0.12 0.19 -4.36; N 2.52 -1.42 3.37; Ti -1.12 3.66 2.26; Ru 4.12 2.36 0.02; Ti 1.22 -0.29 4.59; Ru 4.43 -1.78 0.04; Ru 1.42 -4.07 -2.18; N -3.44 -0.18 3.43; Ru -1.55 -4.10 -2.14; Ru -4.47 -2.00 0.19; Ti -1.18 -4.15 2.31; Ru 1.39 -1.92 -4.30; Ru -1.59 -1.92 -4.24; Ru 4.34 0.24 -2.30; Ti -1.78 0.34 4.62; N 0.52 -3.63 3.37; Ru -4.50 2.15 0.14; Ru -4.53 0.15 -2.12; Ru 1.37 2.29 -4.31; Ru -1.60 2.28 -4.27; Ti 3.84 -2.56 2.22; Al -2.96 -4.19 -0.08; Ru 1.39 4.42 -2.21; N -2.47 -3.02 3.44; Ti 0.26 2.52 4.59; Al 2.88 0.20 -4.40; Al -3.08 0.18 -4.28; Al 2.79 4.50 -0.16; Ti -0.77 -2.50 4.61; N 0.58 4.17 3.37; Ti -5.05 -0.77 2.28; N 4.59 0.76 3.36; Al 5.75 0.35 -0.27; Al -0.08 -4.03 -4.30; N -0.09 0.83 5.85; Ti 3.26 1.88 4.58; Ti 2.20 -3.11 4.56; Ti -4.15 -3.58 2.30; Ti 5.00 2.45 2.22; Al -6.09 0.18 -0.11; N 3.61 3.56 3.42; Al -0.10 4.41 -4.34; N -4.42 2.61 3.48; Ti -2.74 3.15 4.63; N 0.91 -1.98 5.84; Ti -3.74 -1.90 4.65; Ti 4.22 -0.91 4.60; Ti 5.92 -0.44 2.28; N -2.08 -1.37 5.88; Ru 4.38 -1.91 -4.31; Ru -4.55 -4.04 -2.10; Ru -4.58 -1.92 -4.19; N 2.89 0.23 5.83; Al 5.86 -1.87 -2.17; Ru 4.36 2.32 -4.30; Ru 4.34 4.46 -2.17; Al -3.07 -4.02 -4.24; Ru -4.56 2.29 -4.20; Ru 1.38 0.20 -6.47; Al 5.80 2.36 -2.17; Ru -1.62 0.22 -6.43; Al -0.12 -1.90 -6.39; Al -6.06 -1.92 -2.05; Ti -4.74 0.93 4.64; Al -6.04 2.26 -2.07; N -3.07 1.44 5.88; Ti -6.08 2.10 2.24; Al 2.87 4.42 -4.33; Al -0.12 2.32 -6.41; N 5.56 -2.07 3.40; N 1.90 3.03 5.83; N -5.41 -2.43 3.47; Ti 3.93 5.25 2.25; Ti 2.22 4.72 4.59; N -1.08 3.65 5.85; Ti -0.41 -0.86 7.09; Ti -2.75 -4.70 4.67; Al -6.02 -4.03 -0.06; Al 5.69 4.50 -0.08; N -6.38 0.40 3.45; Al 2.87 -1.91 -6.43; N -1.08 -4.18 5.88; Al -3.10 -1.89 -6.33; Al 5.87 0.21 -4.34; Al -6.06 0.20 -4.22; Al 2.88 2.30 -6.42; Ti 1.57 1.36 7.11; Al -3.09 2.33 -6.35; N 3.89 -2.59 5.83; Ti -1.40 1.94 7.12; Ru 7.31 -1.76 0.16; Ru 7.14 2.40 0.11; Ru 7.33 0.26 -2.17; Ti 2.58 -1.45 7.07; Ru -1.60 -3.99 -6.38; N -4.42 -5.25 3.49; Ru 1.38 -4.00 -6.44; Ru 4.38 0.19 -6.47; Ru -7.60 -1.82 0.19; N -5.06 -0.77 5.91; Ru -4.58 0.22 -6.36; Ti 6.23 1.29 4.61; Ru -7.58 0.21 -2.11; Ru -7.56 2.27 0.15; Ti -3.41 -0.26 7.13; Ru 1.39 4.41 -6.46; N 4.88 2.43 5.86; Ti -7.05 -3.01 2.32; N -4.07 -3.58 5.91; Ti 0.59 -3.66 7.12; N 6.61 2.97 3.47; Ti 5.23 4.11 4.64; Ti -2.39 -3.06 7.15; Ti 0.56 4.18 7.08; Ti -6.70 -1.31 4.68; N 7.56 0.15 3.42; N 5.87 -0.38 5.85; Ti -7.97 -0.18 2.33; N 1.26 -0.32 8.27; Al -6.07 -4.01 -4.21; N -1.72 0.26 8.28; Ti 4.54 0.78 7.10; Ti -5.74 -4.12 4.69; Ti 7.96 1.85 2.29; Al 5.84 4.43 -4.28; Al -0.14 0.25 -8.57; N 0.24 2.47 8.31; Ti 3.53 3.57 7.07; Ti 6.95 4.64 2.34; Ru 7.34 -1.89 -4.24; Ti -6.06 -5.81 2.25; N -6.06 2.05 5.91; Ti 7.22 -1.53 4.62; N 5.58 5.76 3.44; N -0.69 -2.54 8.33; Ti -4.37 2.55 7.13; N 3.88 5.25 5.86; Ru -4.59 -4.00 -6.32; Ru 7.35 2.33 -4.23; Ru -7.57 -3.98 -2.09; Al 8.81 0.35 -0.10; Ru 7.30 4.46 -2.12; Ru -1.64 -1.84 -8.49; Ru 1.35 -1.87 -8.54; Ru -7.57 -1.90 -4.18; Al 5.86 -1.92 -6.40; Ru 4.37 4.40 -6.41; Ru -7.56 2.31 -4.17; Al -6.07 -1.90 -6.30; Ru 1.40 2.31 -8.54; Al 5.88 2.30 -6.37; Ru -1.63 2.37 -8.52; Al -6.06 2.33 -6.27; Al 2.89 0.19 -8.58; Al -3.13 0.27 -8.53; N 3.20 1.90 8.30; Ti -7.71 1.51 4.65; N 2.25 -3.14 8.29; Al -9.19 0.26 -0.09; N -8.33 -1.84 3.50; Ti 8.88 -1.05 2.28; Ti 5.56 -2.04 7.09; Al 8.81 -1.85 -2.08; N -2.70 3.06 8.33; Ti -5.37 -2.45 7.19; N 4.23 -0.90 8.27; Al 8.80 2.36 -2.07; N -3.70 -1.92 8.38; N -7.38 -4.67 3.49; Al -0.15 -3.95 -8.54; Ti -0.06 0.77 9.52; Al -9.07 2.33 -2.06; N -4.72 0.87 8.31; Ti -6.40 0.36 7.16; N -7.05 -2.98 5.93; Ti 1.01 -1.98 9.46; Ti -1.98 -1.40 9.44; Ru 7.36 0.19 -6.40; N 2.19 4.71 8.26; Ru -4.61 -1.86 -8.44; Ru 4.37 -1.93 -8.55; Al 8.84 0.22 -4.25; Al -3.14 -3.94 -8.45; Ru -7.55 0.21 -6.32; Ru 4.41 2.28 -8.52; Al 2.86 -3.99 -8.59; Ru -4.61 2.39 -8.44; Ti -4.38 -5.26 7.17; Ti 2.91 0.24 9.51; N -2.69 -4.77 8.35; N -8.04 -0.16 5.92; Al -9.06 0.21 -4.22; N -9.34 0.97 3.46; N 7.87 1.84 5.90; Ti -3.04 1.34 9.49; Al 2.91 4.39 -8.57; Ti 1.84 3.05 9.44; Ti 6.52 2.98 7.11; Ti 8.23 3.51 4.69; N 6.87 4.66 5.90; Ti -1.09 3.64 9.48; N -6.05 -5.79 5.93; Ti 9.18 0.69 4.66; Ti 7.52 0.18 7.14; Al 5.89 0.16 -8.57; Al -6.06 0.24 -8.45; Ti -1.01 -4.19 9.49; Ru 10.28 -1.82 0.17; N 6.18 1.32 8.32; Ti 3.90 -2.56 9.45; N 5.15 4.12 8.29; Ru -7.57 -4.02 -6.33; Ti 7.22 6.31 4.65; Ru 7.36 4.41 -6.35; N 8.86 -0.97 5.90; Al -0.26 -1.76 -10.56; Ti 5.53 5.80 7.15; Ti -5.05 -0.77 9.50; Al -0.10 2.35 -10.54; N -6.73 -1.29 8.38; Ti 4.80 2.45 9.42; Ru 1.37 0.25 -10.79; Ru -1.67 0.36 -10.78; Ti -3.95 -3.60 9.55; N -5.69 -4.13 8.39; Al 8.83 -1.91 -6.30; Al 2.82 -1.87 -10.58; N 7.18 -1.50 8.34; Al -6.11 -3.99 -8.40; Al -3.24 -1.78 -10.51; Ti 5.87 -0.30 9.48; Ti -8.37 -1.85 7.16; Al -9.05 -1.91 -6.32; Al 3.00 2.27 -10.56; Al 5.91 4.37 -8.48; Al -9.05 2.32 -6.24; Al -3.17 2.47 -10.51; Ti -7.38 -4.65 7.16; Ru 10.32 -1.89 -4.18; Ti -6.02 1.96 9.47; Ru 7.37 -1.96 -8.48; Ti 3.80 5.24 9.46; Ru 7.38 2.28 -8.48; Ru -7.56 -1.90 -8.43; N -7.72 1.49 8.37; Ru -7.56 2.35 -8.34; Ru -1.80 -3.86 -10.73; Ru 1.28 -3.91 -10.83; Ru 4.41 0.14 -10.81; Ru -4.60 0.34 -10.76; Ru 1.41 4.35 -10.84; Ti -9.40 0.99 7.18; N 8.14 3.53 8.34; Ti -7.00 -3.00 9.54; Al 8.84 0.18 -8.48; Al 5.89 -2.03 -10.55; Al -6.14 -1.85 -10.46; Ru -4.79 -3.95 -10.63; Al -6.14 2.48 -10.38; Al -9.00 0.19 -8.41; Al 6.02 2.25 -10.56; N 9.18 0.72 8.36; Ti 7.82 1.84 9.52; Ru 4.56 4.34 -10.75; Ti -8.11 -0.17 9.53; Ti 6.76 4.63 9.53; Ti -6.07 -5.81 9.51; N 7.17 6.33 8.39; Ru -7.56 -6.16 -8.34; Ti 8.82 -0.91 9.48; Ru -7.45 0.32 -10.71; Ru 7.39 0.08 -10.81; Al -6.05 -6.12 -10.26; Ru -7.63 -4.14 -10.69; Ru 7.58 4.38 -10.66; Al 8.94 -2.05 -10.39; Al -8.95 -1.95 -10.49"}, "run_times": ["relaxations with the learned potential PET-MAD, which propose the guest's sites, 3 runs (128 to 303 atoms): 39 to 486 s each on 16 vCPUs (AMD EPYC).", "r²SCAN relaxation, 3 runs (128 atoms): 128 to 185 s each on 8 vCPUs (AMD EPYC).", "r²SCAN single point, with a search for lower electronic states, in the DFT code, 16 runs (128 to 303 atoms): 28 to 255 s each on one H200.", "PBEsol stresses of the perfect crystal, for its lattice, in the DFT code (2 atoms): 5 s on 16 vCPUs (AMD EPYC).", "PBEsol single point, with a search for lower electronic states, in the DFT code, 2 runs (128 to 303 atoms): 23 to 63 s each on one H100.", "PBEsol single point, with a search for lower electronic states, in the DFT code, 6 runs (128 to 303 atoms): 22 to 80 s each on one H200.", "RPBE stresses of the perfect crystal, for its lattice, in the DFT code (2 atoms): 5 s on 16 vCPUs (AMD EPYC).", "RPBE single point, with a search for lower electronic states, in the DFT code, 5 runs (128 to 303 atoms): 24 to 67 s each on one H100.", "r²SCAN relaxation, 16 runs (303 atoms): 16 to 150 s each on one H200.", "r²SCAN relaxation, 2 runs (303 atoms): 20 to 73 s each on one H100.", "r²SCAN single point, with a search for lower electronic states, in the DFT code, 2 runs (303 atoms): 111 to 256 s each on one H100.", "RPBE single point, with a search for lower electronic states, in the DFT code, 3 runs (303 atoms): 65 to 97 s each on one H200."]}